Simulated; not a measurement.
{"formula": "Ni2Rh7", "space_group": "P-31m", "property": "plasma frequency and Fermi velocity", "method": {"name": "r²SCAN", "program": "The DFT code and BoltzTraP2 26.3.1", "known_error": "In our tests on 28 metals, its plasma frequencies missed the measured ones by 13% in the median and were mostly too high, most of all in the magnets Fe and FeSn, at 1.7 and 2.6 times the measured."}, "notes": ["The sums over the Fermi surface are at 300 K, without spin–orbit coupling. The plasma frequency is Drude's, unscreened. All electrons are taken to have one mean free path λ, which isn't calculated. Correlations that make electrons heavier are left out.", "These are the figures of the magnetic order that is given, and can change much with that order.", "The remaining notes are on the crystal's structure and ground state.", "r²SCAN can give a metal moments that are too large, or that the real one lacks, and can choose the wrong order."], "caution": "Some of these results are doubtful; see the notes after them.", "structure": {"cell": {"a": 4.605, "c": 6.469}, "sites": [["Ni", "2c", "1/3", "2/3", 0], ["Rh", "1a", 0, 0, 0], ["Rh", "6k", 0.3335, 0, 0.3275]], "relaxed_in": "r²SCAN", "starting_structure": "a calculated one from the Alexandria database"}, "values": {"plasma_frequency_eV": 4.38, "rms_fermi_velocity_1e5_m_per_s": 2.81, "resistivity_times_mean_free_path_1e-16_ohm_m2": 8.1, "lowest_plasma_frequency_eV": 3.34, "highest_plasma_frequency_eV": 4.82, "resistivity_times_mean_free_path_along_best_axis_1e-16_ohm_m2": 7.05, "resistivity_times_mean_free_path_along_worst_axis_1e-16_ohm_m2": 11.5}, "ground_state": {"method": "r²SCAN", "program": "dft", "energy_above_hull_meV_per_atom": 37, "magnetic_order": "antiferromagnetic"}, "notes_on_the_results": {"notes": ["The plasma frequency is 4.82 eV in the ab plane and 3.34 along c, with a root mean square of 4.38. On their own k-mesh, these sums have 1.23 states per eV and atom at the Fermi level.", "The resistivity times λ is 7.05 × 10⁻¹⁶ Ω m² in the ab plane and 11.5 along c, with a harmonic mean of 8.10.", "A check of the slopes at some points suggests that the interpolation makes the plasma frequency about 4% too low.", "The remaining notes are on the crystal's structure and ground state.", "The ground state leaves out spin–orbit coupling, which is strong on Rh, and can change or remove the moments, and with them the order and any gap."]}, "run_times": {"this_property": ["r²SCAN single point with band energies, 112 runs (18 atoms, 484 k-points, spin-polarised): from 31 s (bands at 44 k-points) to 3.5 min (bands at 247 k-points) on 16 vCPUs, summing to 2.1 h.", "BoltzTraP2, band interpolation and Boltzmann transport, 5 runs (18 atoms, 48 bands): from 7 s (44 irreducible k-points) to 83 s (1,963 irreducible k-points) on 4 vCPUs (AMD EPYC), summing to 2.1 min.", "BoltzTraP2, band interpolation and Boltzmann transport (18 atoms, 48 bands, 5,800 irreducible k-points): 3.1 min on 32 vCPUs (Intel Xeon).", "Together these used 35 vCPU-hours."]}}